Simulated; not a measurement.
{"formula": "Ru2Re(NH3)10Cl10", "space_group": "C2/m", "property": "relaxed structure and formation energy", "method": {"name": "r²SCAN+rVV10", "program": "dft", "known_error": "On molecular and organic crystals with hydrogen in our tests, none with a Hubbard U, it put 14 formation energies 0.1 eV per atom below their measured enthalpies, and made volumes 5% too small, on average. Its competing phases and elements may have used any of our builds. Put on one zero, their energies agreed within 0.13 meV per atom in nine of ten, but about one magnetic run in fifty ended in another state."}, "notes": ["The values with spin–orbit coupling rest on a further run, with no atom moved and the spins started along c. All the others leave it out.", "The hull is built from a list of measured and predicted phases of these elements, in the same method. Most of those were relaxed by a learned potential and then loosely by DFT, which in a few left the potential's cell as it was.", "In our tests the cohesive energies of 22 transition metals missed by 0.4 eV per atom on average, and a compound carries its elements' errors in proportion.", "The formation energy leaves out zero-point energy, which matters with so much hydrogen, and in our tests those of compounds rich in N–H bonds lay 0.06 to 0.19 eV per atom below their measured enthalpies.", "The cohesive energy is relative to free atoms, and not to free molecules.", "A label such as N1 counts that element's sites, in the structure's order.", "Our list of phases has no other structure of this formula, so none was compared.", "Its gap is called direct or indirect in the zone of the magnetic cell, which is twice as large as the crystal's primitive cell and folds its bands.", "Without a U, the gap in r²SCAN+rVV10 of a compound with moments on an open d shell can be several times too narrow.", "The magnetic orders were compared without spin–orbit coupling, which is strong on Re, and can change which is lowest.", "r²SCAN+rVV10 can choose the wrong magnetic order, or give one to a crystal that really has none."], "structure": {"cell": {"a": 11.054, "b": 7.986, "c": 13.282, "beta": 99.98}, "sites": [["Ru", "4i", 0.3272, 0, 0.6976], ["Re", "2a", 0, 0, 0], ["N", "4i", 0.5029, 0, 0.7879], ["N", "8j", 0.1127, 0.3101, 0.3942], ["N", "8j", 0.2347, 0.3141, 0.2098], ["H", "4i", 0.4329, 0, 0.2599], ["H", "8j", 0.0199, 0.3984, 0.8349], ["H", "8j", 0.0205, 0.2867, 0.3805], ["H", "8j", 0.1334, 0.344, 0.4696], ["H", "8j", 0.1559, 0.1983, 0.3882], ["H", "8j", 0.1825, 0.3003, 0.1389], ["H", "8j", 0.1794, 0.1544, 0.8022], ["H", "8j", 0.2589, 0.3008, 0.7559], ["Cl", "4g", 0, 0.2944, 0], ["Cl", "4i", 0.0114, 0, 0.1807], ["Cl", "4i", 0.1337, 0, 0.5946], ["Cl", "4i", 0.2159, 0, 0.0225], ["Cl", "4i", 0.319, 0, 0.3763]], "relaxed_in": "r²SCAN+rVV10", "before_relaxation": {"source": "a calculated one from the Materials Project", "space_group": "C2/m", "cell": {"a": 11.855, "b": 8.38, "c": 13.641, "beta": 99.21}, "sites": [["Ru", "4i", 0.3254, 0, 0.698], ["Re", "2a", 0, 0, 0], ["N", "4i", 0.4896, 0, 0.7859], ["N", "8j", 0.118, 0.3179, 0.3923], ["N", "8j", 0.2312, 0.3183, 0.2122], ["H", "4i", 0.448, 0, 0.26], ["H", "8j", 0.0039, 0.4024, 0.8319], ["H", "8j", 0.034, 0.2854, 0.3721], ["H", "8j", 0.1271, 0.3552, 0.465], ["H", "8j", 0.1666, 0.2162, 0.3912], ["H", "8j", 0.1723, 0.2807, 0.1532], ["H", "8j", 0.1993, 0.1423, 0.8173], ["H", "8j", 0.2431, 0.2811, 0.7454], ["Cl", "4g", 0, 0.2842, 0], ["Cl", "4i", 0.0035, 0, 0.1755], ["Cl", "4i", 0.1457, 0, 0.5995], ["Cl", "4i", 0.2014, 0, 0.0208], ["Cl", "4i", 0.3283, 0, 0.3713]]}}, "values": {"formation_energy_eV_per_atom": -0.631, "energy_above_hull_meV_per_atom": 36, "cohesive_energy_eV_per_atom": 3.51, "band_gap_eV": 0.75, "gap_is_direct": false, "least_direct_gap_eV": 0.77, "density_g_per_cm3": 2.63, "volume_Å3_per_atom": 10.89, "magnetic_order": "antiferromagnetic", "kind_of_order_is_decided_in_this_method": true, "net_moment_μB_per_formula_unit": 0.0, "formation_energy_with_spin_orbit_eV_per_atom": -0.63, "band_gap_with_spin_orbit_eV": 0.74, "dimensions_of_bonding": 0, "is_polar": false, "nearest_neighbours_Å": {"N–H": 1.02, "Ru–N": 2.1, "H–Cl": 2.16, "Ru–Cl": 2.33, "Re–Cl": 2.35}, "neighbours": {"Ru": "5 N (1 at 2.10 and 4 at 2.12 Å) and 1 Cl at 2.33 Å [RuN₅Cl octahedron]", "Re": "6 Cl (4 at 2.35 and 2 at 2.38 Å) [ReCl₆ octahedron]", "N1, N2 and N3": "3 H at 1.02 to 1.03 Å and 1 Ru at 2.10 to 2.12 Å", "H1": "1 N at 1.03 Å, facing 1 Cl at 2.16 Å (N–H···Cl 172°)", "H2, H4, H5, H6, H7 and H8": "1 N at 1.02 Å, facing 1 Cl at 2.38 to 2.49 Å (N–H···Cl 143 to 164°)", "H3": "1 N at 1.02 Å, facing 1 Cl at 2.80 Å (N–H···Cl 131°)", "Cl1, Cl2 and Cl4": "1 Re at 2.35 to 2.38 Å", "Cl3": "1 Ru at 2.33 Å", "Cl5": "1 H at 2.16 Å"}, "lowest_mixture_of_other_formulas": [{"formula": "NH4Cl", "space_group": "P-43m", "share_of_atoms": 0.708, "formation_energy_eV_per_atom": -0.706, "structure_is_from": "the Materials Project"}, {"formula": "(NH4)2ReCl6", "space_group": "Fm-3m", "share_of_atoms": 0.201, "formation_energy_eV_per_atom": -0.813, "structure_is_from": "the Materials Project"}, {"formula": "N2", "space_group": "P4_2/mnm", "share_of_atoms": 0.047, "formation_energy_eV_per_atom": -0.047, "structure_is_from": "the Materials Project"}, {"formula": "ReRu3", "space_group": "P6_3/mmc", "share_of_atoms": 0.028, "formation_energy_eV_per_atom": -0.092, "structure_is_from": "the Materials Project"}, {"formula": "Ru", "share_of_atoms": 0.017}], "energy_above_that_mixture_meV_per_atom": 36}, "notes_on_the_results": {"notes": ["DFT reaches this structure both by itself and after a learned potential has taken the relaxation's first steps. No distortion of lower symmetry was looked for, except any that an order of spins or orbitals brings, so the crystal may be unstable against one.", "The strongest bonds, judged by their lengths, form separate RuN₅H₁₅Cl and ReCl₆ groups and single Cl atoms, and the shortest contact between those is H–Cl at 2.16 Å. Between atoms other than H it is N–Cl at 3.18 Å.", "The formation energy is relative to hcp Ru, hcp Re, N₂ molecules, H₂ molecules and Cl₂ molecules.", "The relaxed crystal is itself among the listed phases, one from the Materials Project, and the Materials Project or the COD lists a sample in its space group."]}, "run_times": {"relaxation_and_ground_state": ["The learned potential PET-MAD, first guess at the structure, which DFT may not use (53 atoms): 49 s on 4 vCPUs (Intel Xeon).", "r²SCAN+rVV10 single point, 29 runs: from 9 s (53 atoms, 24 k-points, light settings) to 41 s (106 atoms, 36 k-points, spin-polarised, light settings) on 16 vCPUs, summing to 10 min.", "r²SCAN+rVV10 relaxation, 9 runs (spin-polarised): from 24 s (53 atoms, 18 k-points, 6 steps) to 87 s (106 atoms, 16 k-points, 9 steps) on 16 vCPUs, summing to 6.3 min.", "r²SCAN+rVV10 single point with band energies, 3 runs (106 atoms, spin-polarised): from 40 s (15 k-points, bands at 13 k-points) to 2.2 min (36 k-points, bands at 55 k-points) on 16 vCPUs, summing to 4.7 min.", "r²SCAN+rVV10+SOC single point with band energies (106 atoms, 15 k-points, bands at 13 k-points): 2.4 min on 16 vCPUs (AMD EPYC).", "Together these used 6.3 vCPU-hours."]}}